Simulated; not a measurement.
{"formula": "Ba3Sc2WO9", "space_group": "P-3m1", "property": "spin–orbit splittings at the band edges", "method": {"name": "r²SCAN with spin–orbit coupling", "program": "dft", "known_error": "In our tests on 11 semiconductors with no atom heavier than tellurium, r²SCAN's split-off energies were typically 5% under the measured ones (in Carrier and Wei, arXiv:cond-mat/0403409), while its gaps are usually too narrow, and its spin splittings have had only one test against measurement (Sakano et al., arXiv:1205.3005)."}, "notes": ["The bands, and so the gap, were made self-consistent with spin–orbit coupling, with no atom moved.", "The crystal has an inversion, which with time reversal keeps every level twofold, so no band's spins are split.", "The remaining notes are on the crystal's structure and ground state.", "The gap in r²SCAN is typically 20 to 30% too narrow, by our tests."], "structure": {"cell": {"a": 5.823, "c": 7.149}, "sites": [["Ba", "1a", 0, 0, 0], ["Ba", "2d", "1/3", "2/3", 0.3243], ["Sc", "2d", "1/3", "2/3", 0.8431], ["W", "1b", 0, 0, 0.5], ["O", "3e", 0.5, 0, 0], ["O", "6i", 0.157, 0.843, 0.6546]], "relaxed_in": "r²SCAN", "starting_structure": "a calculated one, made by putting other elements into a structure from the Materials Project or the Crystallography Open Database and relaxing it with the learned potential PET-OMat"}, "values": {"r²SCAN_gap_without_the_coupling_eV": 2.9, "r²SCAN_gap_with_the_coupling_eV": 2.83, "valence_top_at": "A", "conduction_bottom_at": "Γ", "valence_spin_splitting_meV": 0, "valence_spin_splitting_coefficient_α_eV_Å": 0, "conduction_split_off_energy_eV": 0.32, "conduction_spin_splitting_meV": 0, "conduction_spin_splitting_coefficient_α_eV_Å": 0}, "ground_state": {"method": "r²SCAN", "program": "dft", "energy_above_hull_meV_per_atom": 0, "magnetic_order": "none"}, "notes_on_the_results": {"notes": ["Without the coupling, the valence edge at A has three levels within 58 meV. With it, the second pair of levels there lies 46 meV lower than the first, and the third 72 meV lower. The closest fit to one threefold level has a split-off energy of 32 meV. That doesn't count as a value, since unrelated levels can fit so small an energy by chance.", "Without the coupling, the conduction edge at Γ has three levels within 118 meV. With it, the second pair of levels there lies 105 meV higher than the first, and the third 385 meV higher. That fits one threefold level which the crystal field has split, with a split-off energy of 319 meV, though the levels' orbitals weren't examined."]}, "run_times": {"this_property": ["r²SCAN+SOC single point with band energies (15 atoms, 4×4×4 k-mesh, with a search for the band edges over many further k-points): 11 s on 16 vCPUs (AMD EPYC)."]}}